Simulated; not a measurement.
{"formula": "Ag2Ga2TeS3", "space_group": "C2", "property": "point defect", "of": {"defect": "Mg on Ga's site"}, "method": {"name": "r²SCAN supercell at one k-point, searched from several starting structures in PBEsol, corrected for its size, and set against HSE06's band edges", "program": "VASP 6.6.1, with our DFT code for the band edges and the permittivity, and pydefect 0.10.1 for the correction", "known_error": "Twenty-four acceptors' levels were 0.26 eV from measured ones on average, and mostly too deep; formation energies were 0.5 eV off for Schottky and Frenkel pairs, nearly all in halides, and a like calculation of neutral oxygen vacancies was 0.8 eV off."}, "notes": ["Charges from +1 to −1 were calculated, in a supercell of 48 atoms whose images lie 10.7 Å apart. There, at one mean-value k-point, away from Γ, VASP relaxed ten defect structures with PBEsol, and then, with r²SCAN, the best at each charge that the defect held. A relaxation stops, often at its first step in the second functional, once it is predicted to gain under 4 meV more in the first or 8 meV in the second, and that gain is counted. One that runs out of steps may have up to 50 meV left. The size correction (after Kumagai and Oba) uses a static permittivity of 9.7 to 10.4 by axis.", "The remaining notes are on the crystal's structure and ground state.", "r²SCAN puts Cu's and Ag's filled d levels too high, so such a compound's gap is typically 0.6 to 1.1 eV too narrow, and can close."], "caution": "Some of these results are doubtful; see the notes after them.", "values": {"host_band_gap_eV": 1.92, "stable_charges": [0, -1], "transition_levels": [{"charges": "0/-1", "above_valence_band_eV": 0.1, "below_conduction_band_eV": 1.82, "kind": "probably a shallow acceptor"}], "formation_energy_with_fermi_level_at_valence_band_top_eV": {"0": 1.63, "-1": 1.72}, "formation_energy_with_fermi_level_in_mid_gap_eV": 0.77, "growth_for_these_energies": {"favours_the_defect": "most", "chemical_potentials_from_elements_at_0_K_eV": {"Mg": -2.82, "Ga": -1.2}, "in_equilibrium_with": ["the phases into which the crystal would decompose, in its place", "elemental Te", "solid AgGaS₂ from the Materials Project", "solid AgGaTe₂ from the Materials Project", "solid Ag₂Te from our own calculations", "solid MgGa₂S₄ from the Materials Project"]}, "unpaired_electrons": {"0": 1, "-1": 0}}, "structure": {"cell": {"a": 12.124, "b": 5.797, "c": 6.044, "beta": 117.53}, "sites": [["Ag", "4c", 0.143, 0, 0.8735], ["Ga", "4c", 0.1292, 0.4557, 0.3928], ["Te", "2a", 0, 0.703, 0], ["S", "2b", 0, 0.2462, 0.5], ["S", "4c", 0.2492, 0.7123, 0.7033]], "relaxed_in": "r²SCAN", "starting_structure": "a calculated one, made by putting other elements into a structure from the Materials Project or the Crystallography Open Database and relaxing it with the learned potential PET-OMat"}, "ground_state": {"method": "r²SCAN", "program": "our DFT code", "energy_above_hull_meV_per_atom": 25, "magnetic_order": "none"}, "notes_on_the_results": {"notes": ["Aligned by the mean electrostatic potential, HSE06's valence-band top lies 0.41 eV below r²SCAN's, and its conduction-band bottom 0.19 eV above r²SCAN's, whose gap is 1.31 eV with the supercell's settings. These values leave out spin–orbit coupling, which narrows the ground state's gap by 0.02 eV. Unless it is said below, a deep level stays put while those edges move, so its depth changes by that edge's shift.", "At a charge of 0 the hole has a wide orbital made of the band's own states, so that hole's energy is counted from the valence-band top, and moves with it from r²SCAN to HSE06.", "At a charge of −1, it has 3 S at 2.41 Å and 1 Te at 2.74 Å, where Ga had 3 S at 2.30 Å and 1 Te at 2.59 Å. At a charge of 0, with one unpaired electron, it has 3 S at 2.41 Å and 1 Te at 2.77 Å, where Ga had 3 S at 2.30 Å and 1 Te at 2.59 Å.", "These energies put the crystal 25 meV per atom above its competing phases of other formulas, which is within the functional's error, so it is taken as level with them, which narrows the chemical potentials' range or fixes them.", "At a charge of 0 at least one starting structure didn't settle, or rearranged the whole cell, and is left out.", "With the Fermi level at the valence-band top, the formation energy is 2.63 eV at a charge of +1. By these runs that charge is never stable, and in a larger cell the defect may not keep it.", "With the Fermi level less than 0.19 eV below the conduction-band bottom its energy is below zero, so it would form until it had pushed the Fermi level back.", "The level (0/−1) is probably shallow, since nearly all of its depth is the correction for the cell's size. Only the nearest neighbours are listed, so longer bonds may be left out."]}, "run_times": {"this_property": ["Our DFT code, r²SCAN single point (8 atoms, 60 k-points): 7 s on 4 vCPUs (Intel Xeon).", "Our DFT code, HSE06 single point with band energies (8 atoms, 75 k-points, bands at 3 k-points): 1.9 min on 16 vCPUs (Intel Xeon).", "Our DFT code, r²SCAN single point with band energies (8 atoms, 5×5×5 k-mesh, bands at 4 k-points): 16 s on 4 vCPUs (Intel Xeon).", "Our DFT code, r²SCAN DFPT Γ-point phonons, permittivity and Born charges with their ground state (8 atoms, 120 k-points, 8×8×8 k-mesh for the density and further k-points of its own for the field's response): 99 s on 16 vCPUs (AMD EPYC).", "pydefect, finite-size charge corrections, 9 runs: 2 to 4 s each on 4 vCPUs (AMD EPYC), summing to 25 s.", "Its runs, timed or not, include those on the perfect crystal, and any on an element, but not those behind its hull of competing phases."]}}